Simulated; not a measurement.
{"material": "amorphous SiO₂/largely crystalline HfO₂ with an oxide layer of Tl", "family": "dipole layers between amorphous silica and largely crystalline hafnia", "design": {"dopant": "Tl", "codopant": null, "share": 50}, "added_cations_1e14_per_cm2": {"Tl": 7.26}, "method": "Learned potentials made this structure. NEP89 quenched the two films, and PET-MAD relaxed them, and then, with every mass set to 25 u, melted the middle of the stack at 5000 K, held it at 3200 K for 4.5 ps, cooled it to 1400 K in 9 ps and then to 100 K, and relaxed it. r²SCAN at 500 eV (PAW, Γ point, dipole correction) then relaxed it for up to 12 steps, towards 0.12 eV/Å. Atoms tagged 0 stayed where the potentials put them, and those tagged 2 moved as one body. The undoped stacks' and crystalline oxides' values were calculated beforehand in the DFT code, with the same PAW files. A threshold shift is the vacuum step of a blank, which is the same stack with a layer of HfO₂, less this stack's.", "check_against_measurements": "This method missed its check: for six elements, differences between mean shifts were 0.32 V off, where 0.25 was allowed and predicting no change gives 0.44. That supports a large change's direction, and not its size. The other quantities are unchecked. No measured shift was compared for Tl.", "limits": "There is no silicon channel, gate metal or fixed charge, and the layer was put at the interface by hand. The potentials have no explicit long-range electrostatics. PET-MAD's energies favour large dipoles more than r²SCAN's do, so it probably exaggerates differences between layers. The slab's free faces can set its gap. The melt's height is fixed by an assumed volume for each oxide, which the added thickness mostly repeats.", "note": "This is one small glass. Its step scatters from glass to glass by 0.6 to 1.2 V, depending on the layer, so only the mean of many is a prediction. A state's shares are as the DFT code divides it among the atoms, and another division would give other shares.", "zero_of_the_shifts": "The blank only adds HfO₂ to HfO₂, which should shift nothing, yet its vacuum step lies 0.26 ± 0.05 V from that of the stack with no layer, for an unknown cause. So the zero of these shifts is unsure by about that much, and those from the blank were mostly more negative than the measured ones.", "threshold_shift_of_all_cells_V": {"mean": -1.111, "standard_error": 0.082, "cells": 122, "mean_from_the_stack_with_no_layer": -0.859}, "r2SCAN": {"vacuum_step_hafnia_less_silica_eV": -0.031, "slab_gap_eV": 2.872, "highest_filled_state_shares": {"O": 0.6, "Si": 0.01, "Hf": 0.02, "Tl": 0.38}, "lowest_empty_state_shares": {"O": 0.3, "Si": 0.01, "Hf": 0.04, "Tl": 0.65}, "threshold_shift_V": -1.875, "largest_force_left_eV_per_angstrom": 0.154, "dopants": {"Tl": {"effective_coordination_number": 2.47, "oxygen_bond_angstrom": 2.469, "share_of_its_oxygens_on_Si": 0.38, "share_of_its_oxygens_on_Hf": 0.62}}, "Si_O_Si_bridges": 46, "oxygens_on_one_Si": 4, "O_O_bonds": 0}, "structure_from_the_learned_potentials": {"cell_angstrom": [10.5, 10.5, 29.0], "elements": "O O O O O Si O Si O O O O Si O Si O Si O Si O O O O Si O Si Si Si O Si O O O Si O Si Si O Si Si O O Si O O Si O Si O O O O O O O Si Si O O O O Si O O O O O O Si O O Si O Hf O O O O Hf Hf O O Hf O O Hf O O Hf O Hf O O O O O Hf O Hf O O O O O O O Hf O O O Hf Hf Hf O O Hf O Hf Hf O O O Hf Hf Hf O O O O O O Hf Hf Hf O O Hf O O O O O O Hf Tl O O Tl Tl Tl Tl Tl Tl Tl O O", "tags": "000101110101011001100000000101101110000000101101110011000101111110111101122221211211221121212222121122221221211221121212221111222112111211111212111111111111", "positions_angstrom": [[1.98, 3.914, 7.839], [7.871, 2.614, 7.957], [5.545, 5.747, 6.461], [5.382, 8.295, 10.393], [4.013, 0.08, 5.881], [2.268, 2.104, 11.333], [3.558, 5.499, 10.207], [0.747, 4.691, 11.547], [9.98, 6.447, 5.079], [6.688, 0.632, 13.889], [4.756, 4.007, 8.229], [6.855, 0.934, 11.31], [0.583, 4.335, 8.569], [7.355, 9.67, 9.418], [4.196, 8.878, 11.346], [0.914, 9.46, 8.818], [7.845, 2.907, 6.342], [1.032, 3.132, 11.662], [2.122, 10.413, 9.41], [8.814, 4.104, 5.821], [8.344, 1.584, 5.506], [6.611, 7.559, 8.138], [1.002, 4.284, 5.425], [5.262, 9.753, 6.497], [1.362, 9.98, 6.305], [8.335, 0.04, 6.029], [10.143, 5.045, 5.92], [6.892, 1.709, 12.723], [5.351, 8.254, 5.873], [5.735, 4.302, 12.167], [8.902, 9.591, 11.585], [2.798, 0.661, 8.132], [9.798, 4.899, 12.264], [8.046, 0.026, 10.633], [2.723, 1.457, 12.686], [9.176, 7.733, 5.718], [5.084, 4.227, 6.659], [10.095, 8.07, 7.014], [2.203, 3.553, 6.251], [0.196, 9.522, 7.37], [6.27, 3.27, 6.091], [4.989, 9.603, 8.084], [5.441, 10.007, 14.03], [9.394, 0.018, 7.284], [8.981, 1.124, 9.907], [4.258, 4.074, 9.75], [2.123, 1.965, 5.946], [3.364, 5.996, 11.752], [8.307, 2.587, 12.812], [5.644, 4.063, 10.581], [6.756, 10.362, 6.368], [8.835, 9.25, 5.1], [3.468, 7.574, 11.987], [4.773, 9.787, 12.523], [10.26, 2.956, 8.741], [2.582, 0.539, 6.533], [6.294, 7.138, 6.591], [3.14, 9.57, 10.332], [7.734, 7.048, 5.91], [4.517, 5.251, 12.669], [8.399, 3.662, 10.401], [8.475, 4.002, 11.983], [7.212, 4.94, 12.429], [1.88, 5.583, 12.269], [1.486, 1.016, 10.384], [10.331, 5.324, 7.522], [3.328, 2.884, 10.338], [0.704, 5.124, 9.975], [8.808, 2.566, 9.264], [5.717, 2.838, 12.87], [3.7, 4.014, 5.843], [6.057, 8.805, 9.027], [4.401, 0.116, 15.07], [1.76, 7.322, 22.393], [5.258, 0.638, 23.921], [0.01, 0.952, 22.094], [5.257, 3.446, 23.859], [8.761, 4.863, 20.053], [8.761, 2.071, 22.388], [5.233, 1.031, 18.677], [10.458, 10.393, 18.212], [1.758, 0.639, 23.916], [3.482, 3.688, 19.76], [10.499, 7.611, 18.292], [5.262, 8.699, 23.867], [5.261, 7.323, 22.397], [3.487, 5.144, 18.236], [3.593, 10.334, 18.174], [3.511, 9.987, 23.492], [1.774, 10.081, 19.914], [0.012, 9.989, 23.49], [5.256, 2.312, 20.276], [3.51, 0.953, 22.101], [8.761, 5.886, 23.918], [5.256, 5.885, 23.921], [7.014, 8.731, 21.916], [1.764, 1.07, 18.376], [0.01, 6.205, 22.099], [8.753, 1.075, 18.435], [5.268, 7.546, 20.229], [1.759, 5.885, 23.914], [3.51, 6.206, 22.098], [1.756, 3.446, 23.854], [7.01, 6.206, 22.105], [6.857, 2.397, 18.264], [3.504, 3.475, 21.903], [0.008, 4.735, 23.483], [5.25, 10.085, 20.101], [0.01, 8.726, 21.913], [7.02, 7.596, 18.239], [0.018, 3.709, 19.764], [3.506, 4.736, 23.485], [5.259, 2.071, 22.392], [8.734, 2.344, 20.168], [1.746, 4.869, 20.061], [7.011, 9.989, 23.497], [1.763, 2.349, 20.189], [1.759, 2.07, 22.385], [7.007, 8.989, 19.747], [1.763, 8.697, 23.862], [8.759, 3.447, 23.857], [0.005, 3.477, 21.9], [1.75, 6.312, 18.674], [5.246, 6.277, 18.661], [10.496, 9.035, 19.745], [8.722, 10.073, 19.976], [7.008, 3.48, 21.906], [7.01, 0.956, 22.107], [8.762, 8.698, 23.87], [0.006, 5.16, 18.209], [6.93, 10.382, 18.197], [7.008, 4.736, 23.49], [7.014, 3.715, 19.779], [3.497, 8.984, 19.755], [8.735, 7.559, 20.25], [8.765, 0.64, 23.918], [8.773, 6.318, 18.674], [0.033, 2.411, 18.246], [5.261, 4.831, 20.043], [6.171, 8.649, 14.49], [8.664, 1.323, 16.427], [3.519, 8.729, 21.911], [1.774, 7.567, 20.248], [8.761, 7.325, 22.398], [9.174, 7.525, 10.361], [1.749, 1.062, 16.367], [3.586, 2.339, 18.281], [0.385, 0.223, 13.104], [5.291, 6.977, 15.594], [8.502, 9.481, 15.761], [2.53, 9.371, 15.855], [0.052, 2.689, 15.731], [3.465, 2.387, 14.973], [7.104, 3.151, 15.952], [3.505, 7.592, 18.267], [7.028, 5.138, 18.2]]}, "structure_after_r2SCAN": {"cell_angstrom": [10.5, 10.5, 29.0], "elements": "O O O O O Si O Si O O O O Si O Si O Si O Si O O O O Si O Si Si Si O Si O O O Si O Si Si O Si Si O O Si O O Si O Si O O O O O O O Si Si O O O O Si O O O O O O Si O O Si O Hf O O O O Hf Hf O O Hf O O Hf O O Hf O Hf O O O O O Hf O Hf O O O O O O O Hf O O O Hf Hf Hf O O Hf O Hf Hf O O O Hf Hf Hf O O O O O O Hf Hf Hf O O Hf O O O O O O Hf Tl O O Tl Tl Tl Tl Tl Tl Tl O O", "tags": "000101110101011001100000000101101110000000101101110011000101111110111101122221211211221121212222121122221221211221121212221111222112111211111212111111111111", "positions_angstrom": [[1.98, 3.914, 7.839], [7.871, 2.614, 7.957], [5.545, 5.747, 6.461], [5.404, 8.303, 10.407], [4.013, 0.08, 5.881], [2.308, 2.065, 11.316], [3.487, 5.438, 10.194], [0.718, 4.632, 11.564], [9.98, 6.447, 5.079], [6.568, 0.56, 13.764], [4.756, 4.007, 8.229], [6.66, 0.986, 11.17], [0.583, 4.335, 8.569], [7.359, 9.672, 9.4], [4.176, 8.839, 11.337], [0.914, 9.46, 8.818], [7.845, 2.907, 6.342], [1.11, 3.104, 11.679], [2.117, 10.406, 9.404], [8.814, 4.104, 5.821], [8.344, 1.584, 5.506], [6.611, 7.559, 8.138], [1.002, 4.284, 5.425], [5.262, 9.753, 6.497], [1.362, 9.98, 6.305], [8.335, 0.04, 6.029], [10.143, 5.045, 5.92], [6.736, 1.67, 12.63], [5.351, 8.254, 5.873], [5.684, 4.294, 12.179], [8.627, 9.709, 11.761], [2.798, 0.661, 8.132], [9.778, 4.748, 12.324], [7.935, 0.078, 10.638], [2.826, 1.381, 12.632], [9.176, 7.733, 5.718], [5.084, 4.227, 6.659], [10.095, 8.07, 7.014], [2.203, 3.553, 6.251], [0.196, 9.522, 7.37], [6.27, 3.27, 6.091], [4.989, 9.603, 8.084], [5.516, 9.797, 14.055], [9.394, 0.018, 7.284], [8.938, 1.133, 9.938], [4.255, 4.05, 9.748], [2.123, 1.965, 5.946], [3.291, 5.955, 11.731], [8.179, 2.492, 12.732], [5.636, 4.105, 10.585], [6.756, 10.362, 6.368], [8.835, 9.25, 5.1], [3.378, 7.539, 11.878], [4.673, 9.644, 12.622], [10.26, 2.956, 8.741], [2.582, 0.539, 6.533], [6.294, 7.138, 6.591], [3.166, 9.588, 10.32], [7.734, 7.048, 5.91], [4.467, 5.257, 12.653], [8.376, 3.679, 10.382], [8.42, 3.926, 11.984], [7.179, 4.892, 12.468], [1.817, 5.567, 12.288], [1.488, 1.009, 10.37], [10.331, 5.324, 7.522], [3.375, 2.82, 10.312], [0.654, 5.089, 9.998], [8.806, 2.568, 9.27], [5.598, 2.825, 12.853], [3.7, 4.014, 5.843], [6.065, 8.807, 9.022], [4.573, -0.286, 15.284], [1.48, 6.221, 22.099], [4.977, -0.462, 23.627], [-0.271, -0.149, 21.801], [4.976, 2.345, 23.565], [8.482, 3.775, 19.776], [8.48, 0.971, 22.094], [4.974, -0.061, 18.318], [10.206, 9.302, 17.904], [1.477, -0.462, 23.622], [3.213, 2.592, 19.477], [10.231, 6.506, 18.01], [4.981, 7.598, 23.573], [4.981, 6.222, 22.104], [3.223, 4.039, 17.94], [3.297, 9.236, 17.862], [3.23, 8.887, 23.199], [1.502, 8.996, 19.629], [-0.269, 8.889, 23.197], [4.981, 1.212, 19.955], [3.229, -0.148, 21.807], [8.48, 4.786, 23.624], [4.975, 4.784, 23.627], [6.734, 7.63, 21.622], [1.462, -0.016, 18.117], [-0.271, 5.104, 21.805], [8.476, -0.033, 18.133], [4.986, 6.464, 19.94], [1.478, 4.785, 23.62], [3.229, 5.105, 21.804], [1.476, 2.345, 23.56], [6.729, 5.106, 21.812], [6.592, 1.325, 17.96], [3.223, 2.375, 21.61], [-0.273, 3.634, 23.189], [4.966, 9.004, 19.76], [-0.271, 7.625, 21.619], [6.75, 6.521, 17.958], [-0.265, 2.624, 19.489], [3.225, 3.635, 23.191], [4.978, 0.971, 22.098], [8.456, 1.248, 19.859], [1.474, 3.776, 19.767], [6.731, 8.888, 23.203], [1.494, 1.249, 19.89], [1.478, 0.97, 22.091], [6.738, 7.915, 19.463], [1.483, 7.596, 23.568], [8.478, 2.347, 23.563], [-0.276, 2.376, 21.606], [1.474, 5.214, 18.385], [4.96, 5.188, 18.398], [10.229, 7.936, 19.452], [8.465, 8.986, 19.677], [6.727, 2.379, 21.612], [6.73, -0.144, 21.813], [8.481, 7.597, 23.576], [-0.278, 4.052, 17.92], [6.68, 9.302, 17.91], [6.728, 3.636, 23.196], [6.732, 2.617, 19.505], [3.222, 7.887, 19.471], [8.464, 6.478, 19.96], [8.484, -0.461, 23.624], [8.5, 5.232, 18.405], [-0.223, 1.331, 17.968], [4.973, 3.744, 19.772], [6.384, 8.462, 14.297], [8.48, 0.333, 16.139], [3.238, 7.629, 21.617], [1.498, 6.476, 19.952], [8.481, 6.224, 22.104], [8.577, 7.466, 11.21], [1.542, 0.117, 16.069], [3.31, 1.262, 17.972], [1.133, -0.244, 13.153], [5.569, 6.672, 15.453], [8.817, 8.907, 14.873], [2.7, 8.583, 15.602], [-0.17, 1.835, 15.571], [3.331, 1.93, 15.338], [6.996, 2.36, 15.819], [3.228, 6.496, 17.978], [6.738, 4.06, 17.947]]}, "run_times": ["melt and quench of 2 cells with the learned potential PET-MAD, 64 runs (156 atoms): 1,839 to 5,260 s each on 4 vCPUs (AMD EPYC, Intel Xeon).", "r²SCAN relaxation, 122 runs (156 atoms): 89 to 1,435 s each on 16 vCPUs (AMD EPYC, Intel Xeon).", "HSE06 single point, 4 runs (156 atoms): 441 to 870 s each on 16 vCPUs (AMD EPYC, Intel Xeon)."]}